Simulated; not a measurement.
{"formula": "Cd4Te3Se", "space_group": "Pmm2", "property": "vacancy", "of": {"defect": "Te vacancy", "site": ["Te", "1c", 0.5, 0, 0.2603], "charge": 0}, "method": {"name": "r²SCAN+rVV10 supercell, relaxed in a fixed cell", "program": "dft", "known_error": "In 25 pure metals the vacancy's energy was 0.3 eV from the measured one on average and up to 1.1 eV off, and five vacancies other than O's in compounds with a gap were 0.2 to 1.1 eV too low; no alloy or metallic compound was checked, and of magnetic compounds only two oxides, whose O vacancies were 0.3 and 0.9 eV too high."}, "notes": ["It is in a supercell of 64 atoms that repeats every 12.8 Å.", "In the compound the chemical potential of Te is at most its element's, and wherever it is lower, the vacancy costs less by as much.", "Only the neutral defect was calculated, though in a crystal with a gap a charged one may cost less.", "An element's sites are numbered in the order in which the structure lists them.", "The values leave out spin–orbit coupling.", "The remaining notes are on the crystal's structure and ground state.", "Without spin–orbit coupling, a narrow gap in r²SCAN+rVV10 of a compound of Sb, Te, Hg or Tl can be too wide as well as too narrow.", "With spin–orbit coupling a gap in r²SCAN+rVV10 is usually too narrow, so it needn't be nearer the real one than the gap without."], "structure": {"cell": {"a": 4.538, "b": 9.084, "c": 6.394}, "sites": [["Cd", "1a", 0, 0, 0], ["Cd", "1b", 0, 0.5, 0.0353], ["Cd", "2h", 0.5, 0.2618, 0.5], ["Te", "1c", 0.5, 0, 0.2603], ["Te", "2g", 0, 0.2581, 0.7595], ["Se", "1d", 0.5, 0.5, 0.2581]], "relaxed_in": "r²SCAN+rVV10", "starting_structure": "a calculated one from the Materials Project"}, "values": {"formation_energy_with_its_atom_put_in_its_element_eV": 2.7, "the_same_with_no_atom_moved_eV": 3.68, "element_as": "trigonal Te (space group P3_121)", "change_of_net_moment_muB": 0.0}, "ground_state": {"method": "r²SCAN+rVV10", "program": "dft", "energy_above_hull_meV_per_atom": 8, "magnetic_order": "none"}, "notes_on_the_results": {"notes": ["Of the sites that DFT relaxed, the cheapest is Te1. In the unrelaxed cell, electrons or holes crowd the bands, for which our own rough estimate has taken 0.16 eV off. Without such corrections, relaxing gains 1.13 eV.", "Relaxing moves the nearest atoms: 4 Cd by between 0.81 Å inwards and 0.73 Å outwards. The distances that shorten by 0.4 Å or more, to under 3.6 Å, are 3 Cd–Cd from 4.57 to 3.12 Å.", "The crystal's gap in r²SCAN+rVV10 is 0.98 eV, and the vacancy leaves no level deep in it, and no free electrons or holes. Its filled levels lie in the valence band or near it, so any electrons that it frees lie that low, which doesn't rule out a deep donor.", "A learned potential (PET-OMat) gave DFT its first guesses. It also pushed the atoms around this vacancy to look for other minima, and the lowest that it reached in that way led DFT to the form that counts. Such a search can miss a still lower one. Also relaxed: Te2 from its first guess, 0.04 eV higher (its largest move is Cd's 0.89 Å and its shortest new contact is Cd–Cd at 3.13 Å); Te1 from its first guess, 0.06 eV higher (its largest move is Cd's 0.94 Å and its shortest new contact is Cd–Cd at 2.80 Å); Te2 from a pushed guess, 0.10 eV higher (its largest move is Cd's 0.88 Å and its shortest new contact is Cd–Cd at 3.10 Å)."]}, "run_times": {"this_property": ["The learned potential PET-OMat, relaxations of a supercell with a vacancy (63 atoms, 2 defect positions): 58 s on 16 vCPUs (AMD EPYC).", "r²SCAN+rVV10 relaxation in a fixed cell, 7 runs (9 k-points): from 82 s (63 atoms, 6 steps) to 2.9 min (63 atoms, 12 steps) on 16 vCPUs (AMD EPYC), summing to 14 min.", "r²SCAN+rVV10 single point, 18 runs (63 atoms): from 50 s (9 k-points) to 2.5 min (9 k-points, spin-polarised) on 16 vCPUs (AMD EPYC), summing to 28 min.", "r²SCAN+rVV10 single point (8 atoms, 72 k-points): 10 s on 4 vCPUs (Intel Xeon 6975P-C).", "Together these used 11 vCPU-hours.", "Its runs, timed or not, include those on the perfect crystal, but not any shared ones behind its element's energy."]}}